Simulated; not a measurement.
{"formula": "CaMg4Zn2", "space_group": "R-3m", "property": "electric field gradients and quadrupole couplings", "method": {"name": "r²SCAN", "program": "dft", "known_error": "In our tests on 74 crystals, 83 quadrupole couplings of various elements lay typically 10% from the measured ones, and within 25% four times in five, though small ones can be far off."}, "notes": ["The gradients are for atoms at rest. Vzz is the tensor's principal value of largest size. A coupling is the size of eQVzz/h, for the isotope's tabulated quadrupole moment Q (Stone, IAEA, INDC(NDS)-0833, 2021). A site's number counts its element's sites in the structure's order."], "caution": "Some of these results are doubtful; see the notes after them.", "structure": {"cell": {"a": 4.722, "c": 24.269}, "sites": [["Ca", "3a", 0, 0, 0], ["Mg", "6c", 0, 0, 0.1386], ["Mg", "6c", 0, 0, 0.4218], ["Zn", "6c", 0, 0, 0.2548]], "relaxed_in": "r²SCAN", "starting_structure": "a calculated one from the Alexandria database"}, "values": {"sites": {"Ca": {"Vzz_1e21_V_per_m2": -1.03, "asymmetry": 0.0, "isotope": "43Ca", "quadrupole_coupling_size_MHz": 1.02, "highest_NQR_line_MHz": 0.219}, "Mg1": {"Vzz_1e21_V_per_m2": -0.2, "asymmetry": 0.0, "isotope": "25Mg", "quadrupole_coupling_size_MHz": 0.953, "highest_NQR_line_MHz": 0.286}, "Mg2": {"Vzz_1e21_V_per_m2": 1.88, "asymmetry": 0.0, "isotope": "25Mg", "quadrupole_coupling_size_MHz": 9.06, "highest_NQR_line_MHz": 2.72}, "Zn": {"Vzz_1e21_V_per_m2": 2.53, "asymmetry": 0.0, "Vzz_axis": "along c (towards a neighbouring Mg)", "isotope": "67Zn", "quadrupole_coupling_size_MHz": 7.47, "highest_NQR_line_MHz": 2.24}}}, "ground_state": {"method": "r²SCAN", "program": "dft", "energy_above_hull_meV_per_atom": 50, "magnetic_order": "none"}, "notes_on_the_results": {"notes": ["At Ca, Mg1 and Mg2, a coarser mesh of k-points may change the gradient by up to a quarter, or by 0.04 × 10²¹ V/m² where it is small.", "The remaining notes are on the crystal's structure and ground state.", "Another structure of this formula, one from Alexandria in space group Cmmm, lies 34 meV per atom below the crystal."]}, "run_times": {"this_property": ["r²SCAN single point with electric field gradients (7 atoms, 2,916 k-points): 14 s on 16 vCPUs (Intel Xeon).", "r²SCAN single point with electric field gradients (7 atoms, 1,323 k-points): 14 s on 4 vCPUs (Intel Xeon).", "Together these used 4.7 vCPU-minutes."]}}